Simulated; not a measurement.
{"defect": "interstitial H", "place": "6.3 Å into the amorphous La₂O₃ from interface 2, amorphous La₂O₃ over amorphous HfO₂", "stack": "amorphous La₂O₃ on amorphous HfO₂", "series": ["interstitial H in a stack of amorphous La₂O₃ on amorphous HfO₂, by its depth at interface 1, amorphous La₂O₃ under amorphous HfO₂"], "model": "The clean cell has 210 atoms and is 11.0 × 11.0 Å in the plane. It repeats 13 Å of amorphous La₂O₃ and 12 Å of amorphous HfO₂, with no vacuum. The periodic stack has 13 Å of amorphous La₂O₃ and 12 Å of amorphous HfO₂, with two abrupt interfaces and no hydrogen. Both glasses were melted and quenched together, with walls to keep their cations from mixing, on the learned potential NEP89, and then annealed on the learned potential PET-MAD, while a restraint kept the layers from polarising along the normal. This one was chosen from 8 that r²SCAN relaxed, by their energies, gaps, built-in fields and odd coordinations. r²SCAN aged it by keeping whichever of 280 local disturbances lowered it, and relaxed its atoms and its period at a fixed area. It is one model of many possible local structures.", "method": "Plane-wave PAW DFT in our DFT code, with waves that fade out about a cutoff of 510 eV and end at 561, the one k-point (¼, ¼, ¼) and 0.01 eV of Gaussian smearing. The meta-GGA r²SCAN and the screened hybrid HSE06 each relaxed all the atoms, at a fixed lattice. The learned potential PET-MAD, which knows no charge, relaxed 68 starts near this site and proposed 32 forms. Rough neutral single points, and then the relaxed states' orbitals, suggested which charges could be stable with the Fermi level between about -0.3 and 5.0 eV on HSE06's scale below. No charge past ±4 was tried, nor past ±2 in a cell that differs from the clean one only by an O atom or an added H. r²SCAN relaxed the likeliest forms, and some that were built by rule, with the charge +1, 0, −1 or −2. In each charge that it held, it also relaxed any new form among the lowest two that another learned potential found from those forms and 32 or more distortions. That search had two rounds, whose starts and forms are counted together, repeats included. The second had more and other distortions, and handed up to twice as many forms to r²SCAN. HSE06 relaxed the lowest of them and further starts, with the charge +1, 0 or −1. Each charge's lowest state was then solved again, in every functional, with a free spin and a search for lower electronic states. A charge counts only if it stays at the defect. Its periodic images are removed by this study's own solution of Komsa and Pasquarello's model, with a Gaussian charge and a fitted dipole between layers of calculated permittivity, lined up at the far atoms. As a check, HSE06 relaxed each state again in a cell of twice the area, without that search. A layer's band edges are calculated apart, in the same functional on a k-mesh, and lined up by the potential at its inner atoms. They are the bulk material's, and lack a thin layer's confinement, though a monolayer's are those of the lone sheet. A crystal's have r²SCAN's shift from spin–orbit coupling, which nothing else has, and a glass's lie in the tails of its bands. No energy has vibrations or temperature.", "known_errors": "Against 10 measured levels of dangling bonds at Si and SiC under SiO₂, HSE06 was 0.58 eV off on average (28% of the gap). That failed our check, as it did no better between like cases than predicting no change. On Si its +1/0 levels were on average 0.31 eV too low (28%), and its 0/−1 levels 0.13 eV too high (12%). On SiC those of a C adatom over a second-layer C, which may not be the measured centre, were 2.01 eV too high (62%). Against 46 measured levels of main-group defects in bulk crystals, placed in the middle of such stacks' channels, HSE06 gave a value for 43, and was 0.13 eV off on average (7% of the gap). That missed our marks, but beat predicting no change between like cases. Against 24 measured levels of transition metals placed likewise, HSE06 was 0.18 eV off on average (13% of the gap). That passed our check. Against 9 measured levels in insulators, which are less surely assigned, HSE06 gave a value for 7, and was 0.54 eV off on average (8% of the insulator's calculated gap), mostly too low. That missed our marks, but beat predicting no change between like cases. Against 36 measured valence offsets at insulators, HSE06 was 0.73 eV off on average (36% of their size), mostly too low. That missed our marks, but beat predicting no change between like cases. HSE06's isotropic hyperfine couplings were a median of 22% from 9 measured ones. That missed our marks, but beat predicting no change between like cases. A 4×4 k-mesh moved r²SCAN's formation energies of seven defects by up to 0.03 eV (about 1%) in a stack on Si that is 12 Å wide, and a Si vacancy's by 0.18 eV (about 5%) in one of 11 Å. The search for forms had one round unless the method says two, and it can miss a lower one, above all in a glass. After one round, a harder search put some charge over 0.1 eV lower in r²SCAN in 18 of 70 random defects, by 0.55 eV on average (19% of those formation energies) and up to 1.3. After two, a third round did so in 8 of 50 others, by 0.47 eV on average (23% of those formation energies) and up to 1.0. A state with fewer than two unpaired electrons had our DFT code's light search for lower electronic states, and its standard one lowered none of 180 such states. In 139 defects, VASP's r²SCAN levels on the same structures differed by 0.02 eV on average (0.8% of the first layer's HSE06 gap).", "notes": ["In HSE06's charge 0 the H is no atom or hydride, but still a proton on an anion, and each electron beyond charge +1 lies on the stack's own atoms beside it.", "In charge −1 it lies 3.4 Å into the amorphous La₂O₃ from interface 1, amorphous La₂O₃ under amorphous HfO₂."], "conventions": "Edges, levels and orbitals count from each functional's own valence edge of amorphous La₂O₃, where that layer comes nearest to the defect. A formation energy has the Fermi level there, and exchanges atoms with H₂ molecules. Atoms keep their numbers in the clean stack. The near atoms' places count from the defect's centre, with z across the layers. Each is at its periodic image nearest that, so a bond may cross the cell's edge. An IAO charge is an atom's charge in our DFT code's intrinsic atomic orbitals. A distortion includes any shift of whole layers against each other, which so small a cell can exaggerate.", "band_edges_eV": {"HSE06": {"amorphous La₂O₃": {"valence": 0.0, "conduction": 4.72}, "amorphous HfO₂": {"valence": -0.71, "conduction": 4.85}}, "HISS": {"amorphous La₂O₃": {"valence": 0.0, "conduction": 5.35}, "amorphous HfO₂": {"valence": -0.86, "conduction": 5.5}}, "TASK": {"amorphous La₂O₃": {"valence": 0.0, "conduction": 4.85}, "amorphous HfO₂": {"valence": -0.71, "conduction": 4.6}}, "r²SCAN": {"amorphous La₂O₃": {"valence": 0.0, "conduction": 3.73}, "amorphous HfO₂": {"valence": -0.59, "conduction": 3.85}}}, "lowest held charges as the Fermi level rises through the gap of amorphous La₂O₃": {"HSE06": ["+1", "−1"], "HISS": ["+1", "−1"], "TASK": ["+1", "−1"], "r²SCAN": ["+1", "−1"]}, "charge_transition_levels": [{"charges": "+1/0", "eV": {"HSE06": 4.04, "HISS": 4.57, "TASK": 3.92, "r²SCAN": 3.36}, "against amorphous La₂O₃": {"in the gap": ["HSE06", "HISS", "TASK", "r²SCAN"]}, "in_HSE06": {"both_charges_can_be_the_lowest": false, "mass_weighted_distortion_angstrom_root_u": 3.7, "note": "The two charges differ in their bonds, so the distortion and any relaxation energy include that rebonding, which may have a barrier.", "from the edges of amorphous La₂O₃, eV": {"over_valence": 4.04, "under_conduction": 0.68}, "from the edges of amorphous HfO₂, eV": {"over_valence": 4.75, "under_conduction": 0.8}, "at the fixed atoms of charge 0": {"vertical_level_eV": 2.88, "relaxation_energy_eV": 1.16}, "eV in a cell of twice the area": 4.04}}, {"charges": "+1/−1", "eV": {"HSE06": 3.14, "HISS": 3.68, "TASK": 2.44, "r²SCAN": 2.39}, "against amorphous La₂O₃": {"in the gap": ["HSE06", "HISS", "TASK", "r²SCAN"]}, "in_HSE06": {"both_charges_can_be_the_lowest": true, "mass_weighted_distortion_angstrom_root_u": 16.3, "note": "The two charges differ in their bonds, so the distortion and any relaxation energy include that rebonding, which may have a barrier.", "from the edges of amorphous La₂O₃, eV": {"over_valence": 3.14, "under_conduction": 1.58}, "from the edges of amorphous HfO₂, eV": {"over_valence": 3.85, "under_conduction": 1.71}, "eV in a cell of twice the area": 3.15}}, {"charges": "0/−1", "eV": {"HSE06": 2.24, "HISS": 2.79, "TASK": 0.96, "r²SCAN": 1.43}, "against amorphous La₂O₃": {"in the gap": ["HSE06", "HISS", "TASK", "r²SCAN"]}, "in_HSE06": {"both_charges_can_be_the_lowest": false, "mass_weighted_distortion_angstrom_root_u": 16.9, "note": "The two charges differ in their bonds, so the distortion and any relaxation energy include that rebonding, which may have a barrier.", "from the edges of amorphous La₂O₃, eV": {"over_valence": 2.24, "under_conduction": 2.49}, "from the edges of amorphous HfO₂, eV": {"over_valence": 2.94, "under_conduction": 2.61}, "at the fixed atoms of charge −1": {"vertical_level_eV": -0.16, "relaxation_energy_eV": 2.4}, "eV in a cell of twice the area": 2.27}}], "U = E(q+1) + E(q−1) − 2E(q), in eV, by q": {"0": {"HSE06": -1.81, "HISS": -1.78, "TASK": -2.96, "r²SCAN": -1.93}}, "charge_states": [{"charge": "+1", "formation_energy_eV": {"HSE06": -3.25, "HISS": -3.87, "r²SCAN": -2.47}, "in_HSE06": {"net_spin_moment_mu_B": 0, "atoms": [{"atom": "H211", "bonds_angstrom": {"O59": 0.967}, "iao_charge": 0.35}, {"atom": "La13", "bonds_angstrom": {"O204": 2.292, "O37": 2.352, "O69": 2.445, "O76": 2.46, "O38": 2.549, "O44": 2.791}, "iao_charge": 1.08, "iao_charge_in_the_clean_stack": 1.11}, {"atom": "O41", "bonds_angstrom": {"La25": 2.374, "La31": 2.436, "La6": 2.534, "La27": 2.729}, "bond_angles_degrees": [86.5, 95.7, 100.5, 108.7, 110.3, 148.0], "iao_charge": -0.76, "iao_charge_in_the_clean_stack": -0.76}, {"atom": "La14", "bonds_angstrom": {"O181": 2.289, "O57": 2.352, "O79": 2.365, "O76": 2.4, "O197": 2.489}, "iao_charge": 1.09, "iao_charge_in_the_clean_stack": 1.14}, {"atom": "O47", "bonds_angstrom": {"La2": 2.288, "La21": 2.369, "La4": 2.595, "La26": 2.785}, "bond_angles_degrees": [90.3, 91.5, 95.8, 98.9, 120.3, 142.4], "iao_charge": -0.74, "iao_charge_in_the_clean_stack": -0.78}, {"atom": "La18", "bonds_angstrom": {"O51": 2.323, "O44": 2.373, "O181": 2.399, "O66": 2.464, "O56": 2.584, "O38": 2.995}, "iao_charge": 1.12, "iao_charge_in_the_clean_stack": 1.14}, {"atom": "O37", "bonds_angstrom": {"La3": 2.274, "La4": 2.339, "La13": 2.352}, "bond_angles_degrees": [102.7, 105.4, 107.3], "iao_charge": -0.7, "iao_charge_in_the_clean_stack": -0.7}], "new_bonds_angstrom": {"La26–O47": 2.78, "La27–O41": 2.73, "O59–H211": 0.97}, "broken_bonds_angstrom": {"La13–O41": 3.93, "La14–O47": 4.06, "La18–O37": 3.45}, "largest_move_of_a_host_atom_angstrom": {"within 5 Å": 0.87, "beyond": 0.82}, "included_correction_for_periodic_images_eV": 0.06, "near_atoms_angstrom": {"O59": [0.51, 0.22, -0.28], "H211": [-0.06, -0.56, -0.31], "La11": [0.36, 2.68, 0.38], "O68": [-0.6, -2.84, -0.05], "La20": [2.41, -1.48, 0.7], "O197": [-1.09, -0.34, -2.77], "La14": [-2.72, 0.78, -1.26], "La31": [1.4, 0.32, -2.76], "O71": [0.36, 2.1, 2.63], "O181": [-1.88, 2.77, -0.51], "O159": [2.8, -1.22, -1.73], "O79": [-3.37, -1.46, -0.82], "O69": [3.48, 0.52, 1.35], "La7": [-1.64, -2.59, -2.22], "O47": [-2.76, -0.83, 2.47], "La21": [-1.49, 0.92, 3.44], "La2": [-2.55, -2.72, 1.2], "O204": [2.5, 3.52, 0.29], "O57": [-2.83, 1.96, -3.29], "O41": [3.26, 1.79, -3.33], "La13": [4.54, 2.47, 0.33], "O76": [-5.07, 1.22, -1.27], "O37": [-4.81, 1.68, 1.8], "La18": [-3.44, 4.44, 0.24], "La25": [2.56, 4.04, -3.08], "La4": [-5.32, -0.58, 2.15], "O56": [-3.27, 4.19, 2.81], "O51": [-4.12, -4.44, 0.89], "O66": [-2.51, -5.38, -1.72], "La26": [-3.17, -2.02, 4.95], "La6": [-5.23, 2.11, -3.51], "La27": [2.9, 0.96, -5.91], "O38": [4.87, 4.7, 1.52], "La3": [-5.22, 2.6, 3.84], "O44": [-5.27, 4.43, -1.26]}}, "change of HSE06's formation energy in a cell of twice the area, eV": -0.05, "higher_forms_without_the_electronic_search": {"r²SCAN": [{"eV_higher": 0.27, "net_spin_moment_mu_B": 0, "new_bonds_angstrom": {"La15–O71": 2.41, "La15–O80": 2.87, "La17–O200": 3.07, "La17–H211": 2.54, "La28–H211": 2.67, "O43–H211": 1.01}, "broken_bonds_angstrom": {"La15–O75": 3.47, "La28–O43": 3.18}}, {"eV_higher": 0.33, "net_spin_moment_mu_B": 0, "new_bonds_angstrom": {"La27–O41": 2.72, "O47–H211": 0.98}, "broken_bonds_angstrom": {"La4–O47": 4.05, "La13–O41": 3.84, "La18–O37": 3.52}}, {"eV_higher": 0.37, "net_spin_moment_mu_B": 0, "new_bonds_angstrom": {"La3–O81": 2.99, "La8–O66": 3.11, "La15–O71": 2.67, "La17–O47": 2.61, "La18–O77": 2.59, "La20–O68": 2.83, "La20–H211": 2.5, "La23–O52": 2.75, "La26–O47": 2.51, "La27–O41": 2.65, "La28–O61": 2.93, "La28–H211": 2.71, "La29–O75": 2.81, "O43–H211": 0.98}, "broken_bonds_angstrom": {"La3–O166": 3.34, "La4–O47": 4.39, "La10–O77": 3.39, "La13–O41": 3.97, "La13–O69": 3.61, "La14–O47": 4.93, "La18–O37": 4.08, "La18–O38": 3.33, "La28–O43": 3.62}}, {"eV_higher": 0.43, "net_spin_moment_mu_B": 0, "new_bonds_angstrom": {"La15–O71": 2.73, "La17–H211": 2.51, "La26–O47": 2.65, "La27–O41": 2.67, "La28–H211": 2.53, "O64–H211": 1.03}, "broken_bonds_angstrom": {"La13–O41": 3.92, "La14–O47": 4.12, "La18–O37": 3.43}}, {"eV_higher": 0.65, "net_spin_moment_mu_B": 0, "new_bonds_angstrom": {"La11–H211": 2.44, "La26–O64": 2.79, "O71–H211": 0.99}, "broken_bonds_angstrom": {"La28–O64": 3.72}}]}}, {"charge": "0", "formation_energy_eV": {"HSE06": 0.79, "HISS": 0.69, "r²SCAN": 0.89}, "in_HSE06": {"net_spin_moment_mu_B": 1, "atoms": [{"atom": "H211", "bonds_angstrom": {"O59": 0.982}, "iao_charge": 0.3}, {"atom": "La13", "bonds_angstrom": {"O204": 2.291, "O37": 2.367, "O69": 2.432, "O76": 2.45, "O38": 2.535, "O44": 2.846}, "iao_charge": 1.08, "iao_charge_in_the_clean_stack": 1.11}, {"atom": "O41", "bonds_angstrom": {"La25": 2.383, "La31": 2.446, "La6": 2.536, "La27": 2.657}, "bond_angles_degrees": [87.5, 97.7, 99.7, 107.9, 111.5, 147.7], "iao_charge": -0.76, "iao_charge_in_the_clean_stack": -0.76}, {"atom": "La14", "bonds_angstrom": {"O181": 2.315, "O79": 2.37, "O57": 2.419, "O76": 2.421, "O197": 2.51}, "iao_charge": 0.97, "iao_charge_in_the_clean_stack": 1.14}, {"atom": "O47", "bonds_angstrom": {"La2": 2.296, "La21": 2.386, "La26": 2.468, "La4": 2.629}, "bond_angles_degrees": [95.0, 95.0, 98.7, 106.8, 118.7, 135.5], "iao_charge": -0.71, "iao_charge_in_the_clean_stack": -0.78}, {"atom": "La18", "bonds_angstrom": {"O51": 2.317, "O44": 2.365, "O181": 2.368, "O66": 2.453, "O56": 2.631, "O38": 2.981}, "iao_charge": 1.11, "iao_charge_in_the_clean_stack": 1.14}, {"atom": "O37", "bonds_angstrom": {"La3": 2.272, "La4": 2.341, "La13": 2.367}, "bond_angles_degrees": [103.6, 104.6, 106.4], "iao_charge": -0.7, "iao_charge_in_the_clean_stack": -0.7}], "new_bonds_angstrom": {"La3–O81": 3.08, "La26–O47": 2.47, "La27–O41": 2.66, "O59–H211": 0.98}, "broken_bonds_angstrom": {"La13–O41": 4.0, "La14–O47": 4.27, "La18–O37": 3.52}, "largest_move_of_a_host_atom_angstrom": {"within 5 Å": 1.15, "beyond": 0.88}, "hirshfeld_spins": {"La14": 0.21, "La21": 0.2, "La11": 0.13, "H211": 0.09}, "hyperfine_couplings_MHz": [{"atom": "La14", "isotope": "La-139", "isotropic": 318.3, "principal_values": [295.7, 298.1, 361.2]}, {"atom": "La21", "isotope": "La-139", "isotropic": 256.3, "principal_values": [233.7, 239.8, 295.5]}, {"atom": "La11", "isotope": "La-139", "isotropic": 87.6, "principal_values": [73.4, 75.4, 114.0]}, {"atom": "O59", "isotope": "O-17", "isotropic": -56.7, "principal_values": [-74.7, -48.0, -47.3]}], "localised_orbitals": [{"eV": 3.31, "spin": "up", "filling": 1.0, "share_on_the_near_atoms": 0.9, "largest_shares": {"H211": 0.33, "La21": 0.13, "La14": 0.12, "O47": 0.07}}, {"eV": 4.83, "spin": "down", "filling": 0.0, "share_on_the_near_atoms": 0.67, "largest_shares": {"H211": 0.2, "La21": 0.08, "La14": 0.06, "O47": 0.05}}], "included_correction_for_periodic_images_eV": -0.01, "near_atoms_angstrom": {"H211": [0.0, 0.0, 0.0], "O59": [0.86, 0.32, -0.36], "La11": [0.3, 2.67, 0.4], "La20": [2.4, -1.49, 0.68], "O197": [-1.08, -0.31, -2.73], "O68": [-0.65, -3.0, -0.08], "La14": [-2.73, 0.78, -1.19], "La31": [1.42, 0.3, -2.76], "O71": [0.39, 2.19, 2.7], "O181": [-1.91, 2.87, -0.61], "O159": [2.84, -1.27, -1.76], "La7": [-1.63, -2.57, -2.19], "O79": [-3.39, -1.46, -0.8], "La21": [-1.5, 0.88, 3.38], "O69": [3.52, 0.49, 1.4], "La2": [-2.55, -2.72, 1.21], "O47": [-2.81, -0.99, 2.7], "O204": [2.48, 3.49, 0.31], "O57": [-2.84, 1.97, -3.29], "O41": [3.27, 1.76, -3.38], "La13": [4.52, 2.44, 0.36], "O37": [-4.8, 1.63, 1.82], "O76": [-5.11, 1.22, -1.26], "La18": [-3.46, 4.46, 0.21], "La25": [2.57, 4.01, -3.07], "La4": [-5.36, -0.62, 2.16], "O56": [-3.29, 4.15, 2.82], "O51": [-4.13, -4.43, 0.89], "La26": [-3.2, -2.01, 4.91], "O66": [-2.56, -5.38, -1.75], "La6": [-5.22, 2.11, -3.5], "La27": [2.91, 0.96, -5.89], "O38": [4.87, 4.68, 1.51], "La3": [-5.18, 2.59, 3.84], "O44": [-5.29, 4.43, -1.28]}}, "change of HSE06's formation energy in a cell of twice the area, eV": -0.06, "higher_forms_without_the_electronic_search": {"HSE06": [{"eV_higher": 0.06, "net_spin_moment_mu_B": 1, "new_bonds_angstrom": {"La27–O41": 2.61, "O47–H211": 0.98}, "broken_bonds_angstrom": {"La4–O47": 4.29, "La13–O41": 3.99, "La18–O37": 3.63}}], "r²SCAN": [{"eV_higher": 0.04, "net_spin_moment_mu_B": 1, "new_bonds_angstrom": {"La27–O41": 2.63, "O47–H211": 0.99}, "broken_bonds_angstrom": {"La4–O47": 4.29, "La13–O41": 3.95, "La18–O37": 3.58}}]}}, {"charge": "−1", "formation_energy_eV": {"HSE06": 3.03, "HISS": 3.48, "r²SCAN": 2.31}, "in_HSE06": {"net_spin_moment_mu_B": 0, "atoms": [{"atom": "H211", "bonds_angstrom": {"La21": 2.358, "La17": 2.403, "La2": 2.487, "La26": 2.534}, "bond_angles_degrees": [98.3, 101.0, 101.1, 116.0, 116.6, 118.3], "iao_charge": -0.25}], "new_bonds_angstrom": {"La2–H211": 2.49, "La17–H211": 2.4, "La21–H211": 2.36, "La26–H211": 2.53, "La29–O75": 2.66}, "largest_move_of_a_host_atom_angstrom": {"within 5 Å": 0.64, "beyond": 0.13}, "localised_orbitals": [{"eV": 0.07, "spin": "both", "filling": 1.0, "share_on_the_near_atoms": 0.66, "largest_shares": {"H211": 0.24, "O47": 0.17, "O75": 0.08, "O64": 0.07}}], "included_correction_for_periodic_images_eV": 0.04, "near_atoms_angstrom": {"O59": [0.8, 0.5, -0.41], "La20": [2.26, -1.24, 0.62], "La11": [0.32, 2.69, 0.37], "La14": [-2.7, 0.63, -0.9], "La31": [1.35, 0.38, -2.57], "O197": [-1.12, -0.42, -2.69], "O68": [-0.85, -3.02, -0.01], "O47": [-2.86, -0.16, 1.46], "O71": [0.33, 2.04, 2.62], "O181": [-1.95, 2.81, -0.49], "O159": [2.73, -1.3, -1.75], "La21": [-1.45, 0.75, 3.32], "O69": [3.42, 0.65, 1.36], "La7": [-1.71, -2.66, -2.19], "H211": [-1.48, -1.6, 3.17], "La2": [-2.69, -2.58, 1.23], "O79": [-3.5, -1.63, -0.99], "La17": [0.45, -2.81, 3.93], "La26": [-3.16, -2.18, 4.98]}}, "change of HSE06's formation energy in a cell of twice the area, eV": -0.03, "higher_forms_without_the_electronic_search": {"HSE06": [{"eV_higher": 0.03, "net_spin_moment_mu_B": 0, "new_bonds_angstrom": {"La3–O81": 3.07, "La11–H211": 2.53, "La14–H211": 2.41, "La21–H211": 2.41, "La26–O47": 2.42, "La27–O41": 2.59}, "broken_bonds_angstrom": {"La13–O41": 3.99, "La14–O47": 4.24, "La18–O37": 3.49}}], "r²SCAN": [{"eV_higher": 0.06, "net_spin_moment_mu_B": 0, "new_bonds_angstrom": {"La3–O81": 3.03, "La11–H211": 2.53, "La14–H211": 2.42, "La21–H211": 2.4, "La26–O47": 2.43, "La27–O41": 2.59}, "broken_bonds_angstrom": {"La13–O41": 3.96, "La14–O47": 4.21, "La18–O37": 3.42}}, {"eV_higher": 0.11, "net_spin_moment_mu_B": 0, "new_bonds_angstrom": {"La2–H211": 2.57, "La17–H211": 2.41, "La21–H211": 2.58, "La24–O70": 2.7}}, {"eV_higher": 0.51, "net_spin_moment_mu_B": 0, "new_bonds_angstrom": {"La11–H211": 2.71, "La15–O71": 2.37, "La18–O77": 2.75, "La20–H211": 2.53, "La21–H211": 2.44, "La28–H211": 2.51}, "broken_bonds_angstrom": {"La10–O77": 3.49}}, {"eV_higher": 2.22, "net_spin_moment_mu_B": 0, "new_bonds_angstrom": {"La11–H211": 2.66, "La27–O41": 2.59, "La29–O75": 2.9, "O47–H211": 0.98}, "broken_bonds_angstrom": {"La2–O47": 3.31, "La4–O47": 4.43, "La13–O41": 3.96, "La18–O37": 3.51}}, {"eV_higher": 2.32, "net_spin_moment_mu_B": 0, "new_bonds_angstrom": {"La3–O81": 3.01, "La15–O71": 2.58, "La18–O77": 2.73, "La26–O47": 2.45, "La27–O41": 2.63, "O59–H211": 1.04}, "broken_bonds_angstrom": {"La2–O40": 3.37, "La10–O77": 3.42, "La13–O41": 4.01, "La14–O47": 4.21, "La18–O37": 3.65}}]}}], "charges_tried_and_not_held": {"r²SCAN": {"−2": "an electron lay in the stack's own empty states, wholly or in part"}}, "agreement_of_the_functionals": {"formation_energies_of_one_sign": "3 of 3"}, "run_times": ["r²SCAN relaxation in our DFT code, 29 runs (210 to 211 atoms): 86 to 2,528 s each on 16 vCPUs (AMD EPYC, AMD EPYC 9755, Intel Xeon, Intel Xeon 6975P-C).", "search of the defect's forms with the learned potential PET-MAD, 2 runs (211 atoms): 314 to 315 s each on 16 vCPUs (AMD EPYC).", "r²SCAN single point with a search for lower states in our DFT code, 5 runs (210 to 211 atoms): 396 to 1,225 s each on 16 vCPUs (AMD EPYC, Intel Xeon, Intel Xeon Platinum 8259CL).", "r²SCAN rough single points on the proposed forms in our DFT code, 6 runs (211 atoms): 165 to 259 s each on 16 vCPUs (AMD EPYC, Intel Xeon, Intel Xeon 6975P-C).", "relaxations with a learned potential, and not DFT, 6 runs (211 atoms): 8 to 19 s each on one shared H100.", "HSE06 relaxation in our DFT code, 2 runs (210 to 420 atoms): 26 to 34 s each on one H200.", "HSE06 single point with a search for lower states in our DFT code (210 atoms): 53 s on one H200.", "HSE06 relaxation in our DFT code, 8 runs (211 to 421 atoms): 24 to 161 s each on one H100.", "HSE06 single point with a search for lower states in our DFT code, 6 runs (211 atoms): 56 to 388 s each on one H100.", "HISS single point with a search for lower states in our DFT code, 3 runs (211 atoms): 71 to 96 s each on one H100.", "HISS single point with a search for lower states in our DFT code (210 atoms): 81 s on one H200.", "TASK single point with a search for lower states in our DFT code, 3 runs (211 atoms): 18 to 24 s each on one H100.", "TASK single point with a search for lower states in our DFT code (210 atoms): 364 s on 16 vCPUs (AMD EPYC).", "r²SCAN relaxation in our DFT code (210 atoms): 14 s on one H100."]}